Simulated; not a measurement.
{"formula": "Ba3Mg7In4", "space_group": "C2/m", "property": "plasma frequency and Fermi velocity", "method": {"name": "r²SCAN", "program": "The DFT code and BoltzTraP2 26.3.1", "known_error": "In our tests on 28 metals, its plasma frequencies missed the measured ones by 13% in the median and were mostly too high, most of all in the magnets Fe and FeSn, at 1.7 and 2.6 times the measured."}, "notes": ["BoltzTraP2 interpolated the bands from 1009 irreducible k-points. The sums over the Fermi surface are at 300 K, without spin–orbit coupling. The plasma frequency is Drude's, unscreened. All electrons are taken to have one mean free path λ, which isn't calculated. Correlations that make electrons heavier are left out."], "structure": {"cell": {"a": 18.562, "b": 5.113, "c": 10.594, "beta": 124.24}, "sites": [["Ba", "2a", 0, 0, 0], ["Ba", "4i", 0.295, 0, 0.2936], ["Mg", "2c", 0, 0, 0.5], ["Mg", "4i", 0.1516, 0, 0.4245], ["Mg", "4i", 0.3309, 0, 0.9815], ["Mg", "4i", 0.4988, 0, 0.6894], ["In", "4i", 0.1269, 0, 0.8384], ["In", "4i", 0.3455, 0, 0.7134]], "relaxed_in": "r²SCAN", "starting_structure": "a calculated one from the Alexandria database"}, "values": {"plasma_frequency_eV": 2.86, "rms_fermi_velocity_1e5_m_per_s": 4.18, "resistivity_times_mean_free_path_1e-16_ohm_m2": 26.8, "lowest_plasma_frequency_eV": 2.44, "highest_plasma_frequency_eV": 3.38, "resistivity_times_mean_free_path_along_best_axis_1e-16_ohm_m2": 19.0, "resistivity_times_mean_free_path_along_worst_axis_1e-16_ohm_m2": 37.9}, "ground_state": {"method": "r²SCAN", "program": "dft", "energy_above_hull_meV_per_atom": 33, "magnetic_order": "none"}, "notes_on_the_results": {"notes": ["The plasma frequency is 3.38 eV along b, 2.68 at 12° from the normal to the bc plane and 2.44 at 12° from c, with a root mean square of 2.86. On their own k-mesh, these sums have 0.53 states per eV and atom at the Fermi level.", "The resistivity times λ is 19.0 × 10⁻¹⁶ Ω m² along b, 30.3 at 19° from the normal to the bc plane and 37.9 at 19° from c, with a harmonic mean of 26.8."]}, "run_times": {"this_property": ["r²SCAN single point with band energies, 7 runs (14 atoms, 135 k-points): from 14 s (bands at 55 k-points) to 81 s (bands at 352 k-points) on 16 vCPUs, summing to 4.8 min.", "BoltzTraP2, band interpolation and Boltzmann transport, 4 runs (14 atoms, 7 bands): from 3 s (55 irreducible k-points) to 8 s (1,009 irreducible k-points) on 4 vCPUs (AMD EPYC), summing to 19 s.", "Together these used 78 vCPU-minutes."]}}